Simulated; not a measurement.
{"formula": "AgSnGeO5", "space_group": "C2/c", "property": "electronic permittivity and Born charges", "method": {"name": "HSE06 perturbation theory, with the ions held, on the structure from r²SCAN, in its magnetic order", "program": "dft", "known_error": "In our tests of HSE06 on 15 magnetic insulators, beside four in which it gave no value or didn't finish, the electronic permittivity was typically 6% from the measured one, and no crystal's mean error was much over 10%, except in two compounds of Eu, whose values were 20 and 51% too high, but no tested crystal had a moment on a 4d or 5d metal."}, "notes": ["The indices and the reflectance, at normal incidence, hold well below the gap and above the vibrations, and the polarisability is by Clausius and Mossotti's relation. A single permittivity is a mean over directions, and the single index and the reflectance follow from the mean electronic permittivity. The principal indices are listed lowest first, and the birefringence is their spread.", "Tensors have x along a and y in the plane of a and b, and a Born tensor is that of the atom at its site's listed position, with a row for each direction of the field. An element's sites are numbered in the structure's order.", "The values leave out spin–orbit coupling.", "The remaining notes are on the crystal's structure and ground state.", "r²SCAN can choose the wrong magnetic order, or give one to a crystal that really has none."], "caution": "Some of these results are doubtful; see the notes after them.", "values": {"electronic_permittivity": 4.59, "refractive_index": 2.14, "principal_refractive_indices": [1.877, 2.249, 2.278], "birefringence": 0.401, "reflectance_below_the_gap": 0.132, "electronic_polarisability_Å3_per_formula_unit": 13.1, "electronic_permittivity_tensor": [[4.92, 0, 0.61], [0, 5.06, 0], [0.61, 0, 3.79]], "born_charges_e": [{"site": "Ag", "mean": 2.19, "tensor": [[2.91, 0, 0.85], [0, 1.91, 0], [0.61, 0, 1.76]]}, {"site": "Sn", "mean": 4.61, "tensor": [[4.35, -0.53, 0.23], [-0.83, 4.8, 1.35], [0.61, -0.05, 4.68]]}, {"site": "Ge", "mean": 3.51, "tensor": [[3.92, 0, -0.31], [0, 3.7, 0], [-0.08, 0, 2.91]]}, {"site": "O1", "mean": -1.88, "tensor": [[-1.36, 0, 0.44], [0, -1.96, 0], [0.43, 0, -2.32]]}, {"site": "O2", "mean": -2.11, "tensor": [[-2.62, 0.33, 0.09], [-0.06, -2.06, -0.51], [-0.19, -0.46, -1.65]]}, {"site": "O3", "mean": -2.1, "tensor": [[-2.28, -0.31, -0.69], [-0.23, -2.17, -0.28], [-0.6, -0.14, -1.86]]}]}, "structure": {"cell": {"a": 6.484, "b": 9.037, "c": 7.499, "beta": 113.47}, "sites": [["Ag", "4e", 0, 0.3231, 0.25], ["Sn", "4a", 0, 0, 0], ["Ge", "4e", 0, 0.6863, 0.25], ["O", "4e", 0, 0.0886, 0.25], ["O", "8f", 0.1372, 0.1957, 0.6425], ["O", "8f", 0.1783, 0.4298, 0.9305]], "relaxed_in": "r²SCAN", "starting_structure": "a calculated one from the Alexandria database"}, "ground_state": {"method": "r²SCAN", "program": "dft", "energy_above_hull_meV_per_atom": 62, "magnetic_order": "antiferromagnetic"}, "notes_on_the_results": {"notes": ["Where the gap without exact exchange is narrow or closed, as it is here, HSE06's electronic permittivity can be far off.", "The structure's stability wasn't tested in HSE06. In r²SCAN a vibration at Γ is imaginary, at 101i cm⁻¹.", "The remaining notes are on the crystal's structure and ground state.", "Without a U, the gap in r²SCAN of a compound with moments on an open d shell can be several times too narrow."]}, "run_times": {"this_property": ["HSE06 single point (32 atoms, 20 k-points, spin-polarised): 89 s on 16 vCPUs (Intel Xeon).", "HSE06 DFPT permittivity and Born charges with their ground state (32 atoms, 20 k-points, further k-points of its own for the field's response, spin-polarised): 15 min on 32 vCPUs (Intel Xeon).", "Together these used 8.7 vCPU-hours."]}}